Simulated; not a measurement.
{"series": "dissociative adsorption, as the site changes (reaction: AsH₂C(CH₃)₃(g) → AsHC(CH₃)₃* + H*; crystal: InP; face: (110); cover of the other sites: none)", "what_changes": "the site", "about": "These values are gathered from the members' own records, and the series may have further members that aren't given here. A pair of members is compared in the methods that have both. The methods disagree on it if two put it in opposite orders, each by more than any stated margin, and it's otherwise too close to tell if one is within that margin. Signs are counted likewise. A percentage is null where the mean size is within the margin. Agreement between methods doesn't show that they're right.", "quantities": [{"quantity": "the barrier from the lowest earlier minimum on the surface to the saddle, in eV", "methods_and_checks": ["Plane-wave PAW DFT on slabs in VASP 6.6.1, with no zero-point terms. A learned potential proposed the structures, r²SCAN+rVV10 converged them, and any other method is a single point on those. This sort of step missed our check against measurements. Against 3 measured activation energies of hydrides' and HCl's sticking on Si(001) and Ge(001), with zero-point terms added and the lowest of our mechanisms for each, r²SCAN+rVV10 was off by 0.33 eV on average (98% of their mean size), and too low in each. On the same structures the error was 0.26 eV (77%) in HSE06-D3(BJ), 0.21 eV (62%) in rev-vdW-DF2, 0.19 eV (57%) in RPBE. An apparent activation energy of sticking is only a rough measure of the saddle's energy from the gas. These checks, and any counts of repeated searches, are from calculations in our DFT code, another code. On our DFT code's structures for 81 cases, VASP's barriers and energies differed from that code's by a mean 0.016 eV in r²SCAN+rVV10 (1.4% of their mean size), by 0.009 eV or less in HSE06-D3(BJ) and RPBE (under 1%), and by 0.031 eV in rev-vdW-DF2 (3%). In the 38 quickest of 64 cases that were repeated whole, r²SCAN+rVV10's values differed by a median 0.013 eV (1%). But three of those searches ended with another path or site, and had values up to fourfold, or 1.5 eV, apart. RPBE has no dispersion term, so can put a state that dispersion binds, as it does a large adsorbed molecule, far too high. The methods' agreement is therefore also counted without it."], "members": [{"member": "at two bonded surface atoms (bare In and bare P)", "r²SCAN+rVV10": 1.09, "HSE06-D3(BJ)": 1.19, "rev-vdW-DF2": 1.04, "RPBE": 0.97}, {"member": "at two top atoms that face each other across a trough (bare In and bare P)", "r²SCAN+rVV10": 0.41, "HSE06-D3(BJ)": 0.45, "rev-vdW-DF2": 0.37, "RPBE": 0.42}], "agreement": {"margin": 0.03, "all methods but RPBE": {"on_each_member's_sign": {"agree": 2, "disagree": 0}, "on_each_pair's_order": {"agree": 1, "disagree": 0}}, "all methods": {"on_each_member's_sign": {"agree": 2, "disagree": 0}, "on_each_pair's_order": {"agree": 1, "disagree": 0}}, "HSE06-D3(BJ) against r²SCAN+rVV10": {"on_each_member's_sign": {"agree": 2, "disagree": 0}, "on_each_pair's_order": {"agree": 1, "disagree": 0}, "mean_difference": 0.07, "mean_absolute_difference_as_percent_of_the_mean_size": 9.3, "mean_absolute_difference_in_changes_between_members_as_percent_of_their_mean_size": 8.8}, "rev-vdW-DF2 against r²SCAN+rVV10": {"on_each_member's_sign": {"agree": 2, "disagree": 0}, "on_each_pair's_order": {"agree": 1, "disagree": 0}, "mean_difference": -0.045, "mean_absolute_difference_as_percent_of_the_mean_size": 6.0, "mean_absolute_difference_in_changes_between_members_as_percent_of_their_mean_size": 1.5}, "RPBE against r²SCAN+rVV10": {"on_each_member's_sign": {"agree": 2, "disagree": 0}, "on_each_pair's_order": {"agree": 1, "disagree": 0}, "mean_difference": -0.055, "mean_absolute_difference_as_percent_of_the_mean_size": 8.7, "mean_absolute_difference_in_changes_between_members_as_percent_of_their_mean_size": 19.1}}}, {"quantity": "the largest rise on the whole way from the reactants to the products, any desorption included, in eV", "methods_and_checks": ["Plane-wave PAW DFT on slabs in VASP 6.6.1, with no zero-point terms. A learned potential proposed the structures, r²SCAN+rVV10 converged them, and any other method is a single point on those. This sort of step missed our check against measurements. Against 3 measured activation energies of hydrides' and HCl's sticking on Si(001) and Ge(001), with zero-point terms added and the lowest of our mechanisms for each, r²SCAN+rVV10 was off by 0.33 eV on average (98% of their mean size), and too low in each. On the same structures the error was 0.26 eV (77%) in HSE06-D3(BJ), 0.21 eV (62%) in rev-vdW-DF2, 0.19 eV (57%) in RPBE. An apparent activation energy of sticking is only a rough measure of the saddle's energy from the gas. These checks, and any counts of repeated searches, are from calculations in our DFT code, another code. On our DFT code's structures for 81 cases, VASP's barriers and energies differed from that code's by a mean 0.016 eV in r²SCAN+rVV10 (1.4% of their mean size), by 0.009 eV or less in HSE06-D3(BJ) and RPBE (under 1%), and by 0.031 eV in rev-vdW-DF2 (3%). In the 38 quickest of 64 cases that were repeated whole, r²SCAN+rVV10's values differed by a median 0.013 eV (1%). But three of those searches ended with another path or site, and had values up to fourfold, or 1.5 eV, apart. RPBE has no dispersion term, so can put a state that dispersion binds, as it does a large adsorbed molecule, far too high. The methods' agreement is therefore also counted without it."], "members": [{"member": "at two bonded surface atoms (bare In and bare P)", "r²SCAN+rVV10": 1.09, "HSE06-D3(BJ)": 1.19, "rev-vdW-DF2": 1.04, "RPBE": 0.97}, {"member": "at two top atoms that face each other across a trough (bare In and bare P)", "r²SCAN+rVV10": 0.41, "HSE06-D3(BJ)": 0.45, "rev-vdW-DF2": 0.37, "RPBE": 0.42}], "agreement": {"margin": 0.03, "all methods but RPBE": {"on_each_member's_sign": {"agree": 2, "disagree": 0}, "on_each_pair's_order": {"agree": 1, "disagree": 0}}, "all methods": {"on_each_member's_sign": {"agree": 2, "disagree": 0}, "on_each_pair's_order": {"agree": 1, "disagree": 0}}, "HSE06-D3(BJ) against r²SCAN+rVV10": {"on_each_member's_sign": {"agree": 2, "disagree": 0}, "on_each_pair's_order": {"agree": 1, "disagree": 0}, "mean_difference": 0.07, "mean_absolute_difference_as_percent_of_the_mean_size": 9.3, "mean_absolute_difference_in_changes_between_members_as_percent_of_their_mean_size": 8.8}, "rev-vdW-DF2 against r²SCAN+rVV10": {"on_each_member's_sign": {"agree": 2, "disagree": 0}, "on_each_pair's_order": {"agree": 1, "disagree": 0}, "mean_difference": -0.045, "mean_absolute_difference_as_percent_of_the_mean_size": 6.0, "mean_absolute_difference_in_changes_between_members_as_percent_of_their_mean_size": 1.5}, "RPBE against r²SCAN+rVV10": {"on_each_member's_sign": {"agree": 2, "disagree": 0}, "on_each_pair's_order": {"agree": 1, "disagree": 0}, "mean_difference": -0.055, "mean_absolute_difference_as_percent_of_the_mean_size": 8.7, "mean_absolute_difference_in_changes_between_members_as_percent_of_their_mean_size": 19.1}}}, {"quantity": "the saddle's energy from the gas, in eV", "methods_and_checks": ["Plane-wave PAW DFT on slabs in VASP 6.6.1, with no zero-point terms. A learned potential proposed the structures, r²SCAN+rVV10 converged them, and any other method is a single point on those. This sort of step missed our check against measurements. Against 3 measured activation energies of hydrides' and HCl's sticking on Si(001) and Ge(001), with zero-point terms added and the lowest of our mechanisms for each, r²SCAN+rVV10 was off by 0.33 eV on average (98% of their mean size), and too low in each. On the same structures the error was 0.26 eV (77%) in HSE06-D3(BJ), 0.21 eV (62%) in rev-vdW-DF2, 0.19 eV (57%) in RPBE. An apparent activation energy of sticking is only a rough measure of the saddle's energy from the gas. These checks, and any counts of repeated searches, are from calculations in our DFT code, another code. On our DFT code's structures for 81 cases, VASP's barriers and energies differed from that code's by a mean 0.016 eV in r²SCAN+rVV10 (1.4% of their mean size), by 0.009 eV or less in HSE06-D3(BJ) and RPBE (under 1%), and by 0.031 eV in rev-vdW-DF2 (3%). In the 38 quickest of 64 cases that were repeated whole, r²SCAN+rVV10's values differed by a median 0.013 eV (1%). But three of those searches ended with another path or site, and had values up to fourfold, or 1.5 eV, apart. RPBE has no dispersion term, so can put a state that dispersion binds, as it does a large adsorbed molecule, far too high. The methods' agreement is therefore also counted without it."], "members": [{"member": "at two bonded surface atoms (bare In and bare P)", "r²SCAN+rVV10": 0.08, "HSE06-D3(BJ)": -0.04, "rev-vdW-DF2": 0.17, "RPBE": 0.85}, {"member": "at two top atoms that face each other across a trough (bare In and bare P)", "r²SCAN+rVV10": -0.6, "HSE06-D3(BJ)": -0.77, "rev-vdW-DF2": -0.49, "RPBE": 0.3}], "agreement": {"margin": 0.03, "all methods but RPBE": {"on_each_member's_sign": {"agree": 1, "disagree": 1}, "on_each_pair's_order": {"agree": 1, "disagree": 0}}, "all methods": {"on_each_member's_sign": {"agree": 0, "disagree": 2}, "on_each_pair's_order": {"agree": 1, "disagree": 0}}, "HSE06-D3(BJ) against r²SCAN+rVV10": {"on_each_member's_sign": {"agree": 1, "disagree": 1}, "on_each_pair's_order": {"agree": 1, "disagree": 0}, "mean_difference": -0.145, "mean_absolute_difference_as_percent_of_the_mean_size": 42.6, "mean_absolute_difference_in_changes_between_members_as_percent_of_their_mean_size": 7.4}, "rev-vdW-DF2 against r²SCAN+rVV10": {"on_each_member's_sign": {"agree": 2, "disagree": 0}, "on_each_pair's_order": {"agree": 1, "disagree": 0}, "mean_difference": 0.1, "mean_absolute_difference_as_percent_of_the_mean_size": 29.4, "mean_absolute_difference_in_changes_between_members_as_percent_of_their_mean_size": 2.9}, "RPBE against r²SCAN+rVV10": {"on_each_member's_sign": {"agree": 1, "disagree": 1}, "on_each_pair's_order": {"agree": 1, "disagree": 0}, "mean_difference": 0.835, "mean_absolute_difference_as_percent_of_the_mean_size": 245.6, "mean_absolute_difference_in_changes_between_members_as_percent_of_their_mean_size": 19.1}}}, {"quantity": "the adsorption energy, in eV", "methods_and_checks": ["Plane-wave PAW DFT on slabs in VASP 6.6.1, with no zero-point terms. A learned potential proposed the structures, r²SCAN+rVV10 converged them, and any other method is a single point on those. This sort of step missed our check against measurements. Against 3 measured activation energies of hydrides' and HCl's sticking on Si(001) and Ge(001), with zero-point terms added and the lowest of our mechanisms for each, r²SCAN+rVV10 was off by 0.33 eV on average (98% of their mean size), and too low in each. On the same structures the error was 0.26 eV (77%) in HSE06-D3(BJ), 0.21 eV (62%) in rev-vdW-DF2, 0.19 eV (57%) in RPBE. An apparent activation energy of sticking is only a rough measure of the saddle's energy from the gas. These checks, and any counts of repeated searches, are from calculations in our DFT code, another code. On our DFT code's structures for 81 cases, VASP's barriers and energies differed from that code's by a mean 0.016 eV in r²SCAN+rVV10 (1.4% of their mean size), by 0.009 eV or less in HSE06-D3(BJ) and RPBE (under 1%), and by 0.031 eV in rev-vdW-DF2 (3%). In the 38 quickest of 64 cases that were repeated whole, r²SCAN+rVV10's values differed by a median 0.013 eV (1%). But three of those searches ended with another path or site, and had values up to fourfold, or 1.5 eV, apart. RPBE has no dispersion term, so can put a state that dispersion binds, as it does a large adsorbed molecule, far too high. The methods' agreement is therefore also counted without it."], "members": [{"member": "at two bonded surface atoms (bare In and bare P)", "r²SCAN+rVV10": -1.01, "HSE06-D3(BJ)": -1.23, "rev-vdW-DF2": -0.86, "RPBE": -0.12}, {"member": "at two top atoms that face each other across a trough (bare In and bare P)", "r²SCAN+rVV10": -1.01, "HSE06-D3(BJ)": -1.23, "rev-vdW-DF2": -0.87, "RPBE": -0.12}], "agreement": {"margin": 0.03, "all methods but RPBE": {"on_each_member's_sign": {"agree": 2, "disagree": 0}, "on_each_pair's_order": {"agree": 0, "disagree": 0, "too_close_to_tell": 1}}, "all methods": {"on_each_member's_sign": {"agree": 2, "disagree": 0}, "on_each_pair's_order": {"agree": 0, "disagree": 0, "too_close_to_tell": 1}}, "HSE06-D3(BJ) against r²SCAN+rVV10": {"on_each_member's_sign": {"agree": 2, "disagree": 0}, "on_each_pair's_order": {"agree": 0, "disagree": 0, "too_close_to_tell": 1}, "mean_difference": -0.22, "mean_absolute_difference_as_percent_of_the_mean_size": 21.8, "mean_absolute_difference_in_changes_between_members_as_percent_of_their_mean_size": null}, "rev-vdW-DF2 against r²SCAN+rVV10": {"on_each_member's_sign": {"agree": 2, "disagree": 0}, "on_each_pair's_order": {"agree": 0, "disagree": 0, "too_close_to_tell": 1}, "mean_difference": 0.145, "mean_absolute_difference_as_percent_of_the_mean_size": 14.4, "mean_absolute_difference_in_changes_between_members_as_percent_of_their_mean_size": null}, "RPBE against r²SCAN+rVV10": {"on_each_member's_sign": {"agree": 2, "disagree": 0}, "on_each_pair's_order": {"agree": 0, "disagree": 0, "too_close_to_tell": 1}, "mean_difference": 0.89, "mean_absolute_difference_as_percent_of_the_mean_size": 88.1, "mean_absolute_difference_in_changes_between_members_as_percent_of_their_mean_size": null}}}, {"quantity": "the reaction energy, in eV", "methods_and_checks": ["Plane-wave PAW DFT on slabs in VASP 6.6.1, with no zero-point terms. A learned potential proposed the structures, r²SCAN+rVV10 converged them, and any other method is a single point on those. This sort of step missed our check against measurements. Against 3 measured activation energies of hydrides' and HCl's sticking on Si(001) and Ge(001), with zero-point terms added and the lowest of our mechanisms for each, r²SCAN+rVV10 was off by 0.33 eV on average (98% of their mean size), and too low in each. On the same structures the error was 0.26 eV (77%) in HSE06-D3(BJ), 0.21 eV (62%) in rev-vdW-DF2, 0.19 eV (57%) in RPBE. An apparent activation energy of sticking is only a rough measure of the saddle's energy from the gas. These checks, and any counts of repeated searches, are from calculations in our DFT code, another code. On our DFT code's structures for 81 cases, VASP's barriers and energies differed from that code's by a mean 0.016 eV in r²SCAN+rVV10 (1.4% of their mean size), by 0.009 eV or less in HSE06-D3(BJ) and RPBE (under 1%), and by 0.031 eV in rev-vdW-DF2 (3%). In the 38 quickest of 64 cases that were repeated whole, r²SCAN+rVV10's values differed by a median 0.013 eV (1%). But three of those searches ended with another path or site, and had values up to fourfold, or 1.5 eV, apart. RPBE has no dispersion term, so can put a state that dispersion binds, as it does a large adsorbed molecule, far too high. The methods' agreement is therefore also counted without it."], "members": [{"member": "at two bonded surface atoms (bare In and bare P)", "r²SCAN+rVV10": -1.14, "HSE06-D3(BJ)": -1.35, "rev-vdW-DF2": -1.03, "RPBE": -0.26}, {"member": "at two top atoms that face each other across a trough (bare In and bare P)", "r²SCAN+rVV10": -0.84, "HSE06-D3(BJ)": -1.03, "rev-vdW-DF2": -0.75, "RPBE": -0.01}], "agreement": {"margin": 0.03, "all methods but RPBE": {"on_each_member's_sign": {"agree": 2, "disagree": 0}, "on_each_pair's_order": {"agree": 1, "disagree": 0}}, "all methods": {"on_each_member's_sign": {"agree": 1, "disagree": 0, "too_close_to_tell": 1}, "on_each_pair's_order": {"agree": 1, "disagree": 0}}, "HSE06-D3(BJ) against r²SCAN+rVV10": {"on_each_member's_sign": {"agree": 2, "disagree": 0}, "on_each_pair's_order": {"agree": 1, "disagree": 0}, "mean_difference": -0.2, "mean_absolute_difference_as_percent_of_the_mean_size": 20.2, "mean_absolute_difference_in_changes_between_members_as_percent_of_their_mean_size": 6.7}, "rev-vdW-DF2 against r²SCAN+rVV10": {"on_each_member's_sign": {"agree": 2, "disagree": 0}, "on_each_pair's_order": {"agree": 1, "disagree": 0}, "mean_difference": 0.1, "mean_absolute_difference_as_percent_of_the_mean_size": 10.1, "mean_absolute_difference_in_changes_between_members_as_percent_of_their_mean_size": 6.7}, "RPBE against r²SCAN+rVV10": {"on_each_member's_sign": {"agree": 1, "disagree": 0, "too_close_to_tell": 1}, "on_each_pair's_order": {"agree": 1, "disagree": 0}, "mean_difference": 0.855, "mean_absolute_difference_as_percent_of_the_mean_size": 86.4, "mean_absolute_difference_in_changes_between_members_as_percent_of_their_mean_size": 16.7}}}]}